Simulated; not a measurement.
{"formula": "SrRuO3", "space_group": "I4/mcm", "property": "phonon-limited electrical resistivity", "method": {"name": "An attempt at harmonic phonons and their coupling to each spin's electrons by linear response in PBEsol, without spin–orbit coupling", "program": "dft", "known_error": "It leaves out magnons and disorder of the spins, and in our tests it gave 0.24 to 0.79 times the measured resistivities of seven magnets that are ordered at 300 K, and Fe's current a polarisation of 21%, against 77% measured in a film (arXiv:2412.20531)."}, "notes": ["It's in PBEsol since the DFT code's linear response in r²SCAN doesn't take magnets.", "The remaining notes are on the crystal's structure and ground state.", "A real form can lie above another if it is made at high pressure or temperature. DFT can also misrank two forms, as r²SCAN puts rutile above anatase, and hcp Co above bcc.", "Without a U, r²SCAN can turn an insulating oxide or halide with moments into a metal.", "r²SCAN can give a metal moments that are too large, or that the real one lacks, and can choose the wrong order."], "caution": "The crystal's structure or ground state is in some doubt; see the notes after the results.", "structure": {"cell": {"a": 5.519, "c": 7.965}, "sites": [["Sr", "4b", 0, 0.5, 0.25], ["Ru", "4c", 0, 0, 0], ["O", "4a", 0, 0, 0.25], ["O", "8h", 0.2059, 0.7059, 0]], "relaxed_in": "r²SCAN", "starting_structure": "a calculated one from the Materials Project"}, "values": {"resistivity_300K_microohm_cm": null}, "ground_state": {"method": "r²SCAN", "program": "dft", "energy_above_hull_meV_per_atom": 6, "magnetic_order": "ferromagnetic"}, "notes_on_the_results": {"notes": ["No value is given. In PBEsol it has an imaginary harmonic phonon, of 10.7i meV at Γ. In this magnetic order the crystal may distort, or be held by its atoms' own motion, or the functional may be wrong. Over the two modes of that frequency, O has 99% of the atoms' mean square displacement. That displacement is 64% in the plane of a and b and 36% along c. Of the mean square motion between O and its nearest neighbours (Ru), nearly all is across the bonds. The run stops at the first phonon past about 2.5i meV, so any that it hadn't reached may be more strongly imaginary. For the linear response, the crystal was first relaxed again in PBEsol, where its volume is 2.0% smaller. The moments within its atoms' spheres are 22% smaller than the ground state's, and its net moment is 1.62 μB per formula unit, against the ground state's 2.00.", "The remaining notes are on the crystal's structure and ground state.", "The crystal lies 6 meV per atom above another structure of this formula, one from the Materials Project in space group Pnma.", "The Ru ions lie on a symmetry axis and, by a rough count from the net moment, may have their d level partly filled, and no run started from a Jahn–Teller distortion that alternates from ion to ion. So r²SCAN could have missed a gap that needs such a distortion, or an order of the orbitals or charges.", "The ground state leaves out spin–orbit coupling, which is strong on Ru, and can change or remove the moments, and with them the order and any gap."]}, "run_times": {"this_property": ["PBEsol single point, 2 runs (10 atoms, spin-polarised): 7 s (75 k-points) and 13 s (9×9×9 k-mesh) on 4 vCPUs (AMD EPYC).", "PBEsol relaxation (10 atoms, 7×7×7 k-mesh, spin-polarised, 5 steps): 7 s on 16 vCPUs (Intel Xeon).", "PBEsol DFPT electron–phonon coupling with its ground state and Boltzmann resistivity, stopped early after an imaginary phonon (10 atoms, 128 k-points, 16-point q-mesh, spin-polarised): 77 s on 60 vCPUs (Intel Xeon).", "Together these used 80 vCPU-minutes."]}}